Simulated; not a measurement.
{"material": "amorphous Si₅₇H₄₃ at 1.706 g/cm³", "nominal_atomic_percent": {"H": 43.0, "Si": 57.0}, "how_its_cells_were_made": "Learned potentials (NEPs) cooled 6 melts of about 144 atoms (starting temperature 2100 to 2400 K) at 4.7 to 75 K/ps, at the stated density. Of several coolings of each, the amorphous one of lowest energy was annealed by the learned potential PET-MAD. The amorphous ones were 6 from NEP89. VASP, in r²SCAN+rVV10 without spin, then relaxed each glass's atoms at 0 K. Springs hindered gas molecules from forming while it was hot. The density is an input. So fast a quench leaves far more dangling bonds than a real film has, and the composition may really crystallise or unmix.", "cell": "Number 3 of 6. One cell's values scatter about the glass's.", "atoms_in_the_cell": {"H": 62, "Si": 82}, "structure": {"method": "A learned potential's quench, last relaxed in r²SCAN+rVV10 by our DFT code.", "cubic_cell_side_angstrom": 13.205, "positions_angstrom": {"H": [[2.96, 6.84, 0.01], [7.21, 12.18, 2.75], [2.19, 6.13, 7.43], [3.32, 6.81, 4.47], [1.33, 12.34, 8.99], [4.38, 5.45, 3.03], [2.16, 7.58, 9.94], [0.64, 9.37, 10.4], [7.05, 4.94, 13.19], [5.01, 5.03, 5.11], [2.89, 10.83, 8.11], [9.63, 7.11, 5.14], [1.17, 10.94, 4.82], [11.89, 0.83, 6.24], [9.1, 10.28, 4.69], [2.93, 8.83, 6.81], [2.93, 9.35, 11.77], [5.65, 10.97, 10.94], [6.83, 6.23, 2.3], [1.64, 1.05, 6.01], [5.09, 10.54, 5.77], [1.8, 10.79, 2.51], [5.58, 2.48, 0.47], [4.29, 5.33, 11.35], [5.22, 4.8, 0.9], [2.99, 0.7, 4.32], [10.24, 9.38, 7.97], [11.04, 9.53, 4.55], [11.89, 10.8, 8.11], [7.72, 11.97, 0.51], [4.34, 7.7, 2.45], [0.96, 1.19, 3.05], [3.73, 9.2, 4.22], [3.77, 0.75, 2.03], [7.04, 10.86, 8.87], [2.73, 0.24, 7.58], [4.29, 12.07, 3.48], [0.3, 10.77, 0.64], [6.25, 5.9, 7.6], [9.83, 8.36, 9.83], [6.42, 12.75, 8.11], [13.12, 11.98, 6.59], [8.08, 9.97, 10.59], [3.19, 3.3, 12.11], [10.94, 3.45, 4.93], [2.25, 5.09, 1.49], [3.44, 11.54, 12.65], [7.1, 9.74, 1.09], [0.99, 11.56, 11.26], [12.12, 10.03, 11.86], [4.47, 9.58, 0.41], [12.43, 11.56, 2.88], [3.39, 0.94, 11.21], [1.77, 8.45, 4.92], [0.93, 1.01, 0.94], [5.45, 12.2, 1.31], [3.96, 9.09, 9.4], [3.91, 3.25, 2.22], [8.11, 8.81, 8.26], [8.63, 6.64, 9.04], [7.9, 3.53, 7.92], [5.6, 8.22, 10.93]], "Si": [[0.28, 3.15, 7.99], [1.42, 10.03, 1.29], [11.54, 13.06, 9.87], [7.73, 0.24, 8.35], [6.38, 9.84, 6.02], [11.61, 7.48, 1.61], [7.72, 7.26, 2.93], [8.08, 4.33, 5.05], [0.79, 2.26, 5.93], [5.88, 2.69, 10.18], [10.24, 12.59, 11.75], [10.72, 10.31, 12.28], [9.38, 6.08, 4.07], [3.27, 5.13, 7.7], [11.94, 5.93, 10.89], [5.25, 8.37, 9.49], [12.98, 1.28, 0.03], [2.46, 3.26, 8.87], [10.91, 8.14, 7.43], [8.22, 8.76, 1.23], [4.12, 0.35, 3.42], [11.96, 3.48, 2.53], [4.24, 7.83, 3.93], [10.41, 9.63, 1.39], [5.18, 2.16, 6.46], [6.01, 12.39, 11.26], [4.54, 0.78, 10.26], [8.56, 7.51, 12.46], [8.19, 11.17, 5.48], [5.09, 6.17, 8.69], [6.84, 3.38, 3.33], [4.01, 4.12, 5.74], [11.56, 5.65, 3.34], [0.42, 10.67, 6.09], [3.22, 10.11, 13.01], [1.9, 3.96, 4.71], [12.33, 3.51, 0.26], [0.61, 12.61, 10.26], [4.94, 4.32, 2.28], [10.05, 4.19, 0.13], [0.16, 5.61, 5.04], [12.12, 2.16, 9.66], [1.76, 6.2, 0.62], [9.89, 3.08, 5.95], [0.58, 7.78, 4.35], [6.05, 1.33, 4.35], [7.34, 6.15, 6.27], [10.61, 11.21, 8.81], [9.96, 0.14, 3.77], [7.7, 2.02, 11.4], [0.48, 2.45, 3.66], [10.43, 0.75, 5.96], [10.62, 6.45, 12.89], [0.5, 4.99, 12.18], [8.16, 13.08, 10.65], [8.45, 3.03, 1.62], [12.07, 8.99, 5.49], [11.04, 11.74, 2.36], [0.67, 7.88, 1.93], [10.99, 0.23, 0.64], [3.66, 1.26, 8.12], [5.55, 4.97, 10.62], [12.67, 5.27, 7.32], [6.41, 7.81, 4.85], [0.63, 1.54, 11.12], [9.25, 9.13, 10.94], [7.68, 12.86, 3.99], [9.19, 6.53, 7.66], [2.02, 9.75, 7.56], [6.44, 12.71, 0.33], [10.46, 4.59, 7.65], [9.37, 12.3, 7.17], [6.91, 1.8, 0.36], [10.78, 4.06, 9.9], [9.0, 3.88, 11.32], [6.88, 2.44, 8.08], [10.29, 1.82, 2.24], [2.01, 3.4, 11.2], [1.12, 8.47, 9.32], [7.44, 5.53, 11.86], [6.82, 9.53, 8.26], [12.51, 7.09, 8.84]]}}, "density": {"method": "It's an input.", "g_per_cm3": 1.71}, "pressure": {"method": "The static pressure at that density, in r²SCAN+rVV10 by our DFT code.", "known_error": "It was within 1.5 GPa of VASP's in 19 films. It depends on the quench, and isn't a prediction of a deposited film's stress.", "gpa": 0.4}, "thermal_conductivity": {"method": "Calculated by the harmonic theory of Allen and Feldman, in r²SCAN+rVV10 without spin, by our plane-wave PAW DFT code. That relaxed the cell's atoms again at its volume, to 0.003 eV/Å, and found its force constants by perturbation theory, at 500 eV and the k-point (¼, ¼, ¼). They were interpolated to 4×4×4 wavevectors, with the long-ranged forces of the Born charges. A mode's diffusivity sums its couplings to the others by the heat flux, and we gave that sum's delta function a Gaussian's standard deviation of 1.1 meV, which is four spacings of the lower half of the modes. The modes have Bose–Einstein statistics, and the structure is frozen at every temperature. Anharmonicity, the long free paths of sound waves, any electrons' heat and a film's interfaces are left out.", "known_error": "It failed its check, and can read far too low. For 17 films of silicon nitride, silicon and carbon at room temperature, it gave a median 0.7 of the measured value, and 0.4 to 1.0 for eight in ten. It told them apart no better than one constant does. Hydrogenated silicon came out at a third of the measured value, and a bulk diamond-like carbon at under a tenth. Three carbon films read 0.8 to 1.5 at room temperature, and 0.4 to 0.9 at 100 K.", "at_300_k_w_per_m_k": 0.382, "along_x_y_and_z_at_300_k_w_per_m_k": [0.313, 0.361, 0.471], "by_temperature_w_per_m_k": {"100 K": 0.245, "150 K": 0.303, "200 K": 0.341, "250 K": 0.365, "300 K": 0.382, "400 K": 0.402, "500 K": 0.413, "600 K": 0.419}}, "dielectric_response": {"method": "Perturbation theory in r²SCAN+rVV10 by our DFT code, on a shifted 2×2×2 mesh, with the ions' part from the harmonic modes at Γ. One soft mode can dominate that part in a cell.", "known_error": "These weren't checked against measurements, and defect levels in a quenched cell's gap can inflate them. In 16 cells the electronic constant was a median 7% above that of a method in VASP, and the static one 11%.", "electronic_dielectric_constant": 7.89, "static_dielectric_constant": 9.2, "mean_born_charges_e": {"H": -0.52, "Si": 0.39}}, "run_times": ["r²SCAN+rVV10 relaxation, perturbation theory with a field and Allen–Feldman sums in our DFT code (144 atoms): 2,307 s on 16 vCPUs (AMD EPYC)."]}